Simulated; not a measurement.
{"formula": "Mg4PtAg", "space_group": "C2/m", "property": "plasma frequency and Fermi velocity", "method": {"name": "r²SCAN", "program": "The DFT code and BoltzTraP2 26.3.1", "known_error": "In our tests on 28 metals, its plasma frequencies missed the measured ones by 13% in the median and were mostly too high, most of all in the magnets Fe and FeSn, at 1.7 and 2.6 times the measured."}, "notes": ["BoltzTraP2 interpolated the bands from 4203 irreducible k-points. The sums over the Fermi surface are at 300 K, without spin–orbit coupling. The plasma frequency is Drude's, unscreened. All electrons are taken to have one mean free path λ, which isn't calculated. Correlations that make electrons heavier are left out."], "values": {"plasma_frequency_eV": 6.48, "rms_fermi_velocity_1e5_m_per_s": 10.1, "resistivity_times_mean_free_path_1e-16_ohm_m2": 12.3, "lowest_plasma_frequency_eV": 5.79, "highest_plasma_frequency_eV": 7.11, "resistivity_times_mean_free_path_along_best_axis_1e-16_ohm_m2": 10.8, "resistivity_times_mean_free_path_along_worst_axis_1e-16_ohm_m2": 15.0}, "structure": {"cell": {"a": 10.295, "b": 3.342, "c": 6.747, "beta": 109.2}, "sites": [["Mg", "4i", 0.3469, 0, 0.6876], ["Mg", "4i", 0.352, 0, 0.1621], ["Pt", "2a", 0, 0, 0], ["Ag", "2c", 0, 0, 0.5]], "relaxed_in": "r²SCAN", "starting_structure": "a calculated one from the Alexandria database"}, "ground_state": {"method": "r²SCAN", "program": "dft", "energy_above_hull_meV_per_atom": 72, "magnetic_order": "none"}, "notes_on_the_results": {"notes": ["The plasma frequency is 7.11 eV at 5° from c, 6.47 along b and 5.79 at 5° from the normal to the bc plane, with a root mean square of 6.48. On their own k-mesh, these sums have 0.29 states per eV and atom at the Fermi level.", "The resistivity times λ is 10.8 × 10⁻¹⁶ Ω m² at 6° from c, 11.8 along b and 15.0 at 6° from the normal to the bc plane, with a harmonic mean of 12.3."]}, "run_times": {"this_property": ["r²SCAN single point with band energies, 8 runs (6 atoms, 441 k-points): from 7 s (bands at 205 k-points) to 16 s (bands at 2,101 k-points) on 16 vCPUs (AMD EPYC), summing to 86 s.", "BoltzTraP2, band interpolation and Boltzmann transport, 3 runs (6 atoms, 4 bands): from 12 s (205 irreducible k-points) to 26 s (1,472 irreducible k-points) on 4 vCPUs (AMD EPYC), summing to 50 s.", "BoltzTraP2, band interpolation and Boltzmann transport (6 atoms, 4 bands, 4,203 irreducible k-points): 76 s on 32 vCPUs (AMD EPYC).", "Together these used 67 vCPU-minutes."]}}